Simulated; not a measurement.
{"formula": "YTaO4", "space_group": "P2/c", "property": "point defect", "of": {"defect": "Ta on Y's site"}, "method": {"name": "r²SCAN supercell at one k-point, searched from several starting structures in PBEsol, relaxed in VASP, given its energies by single points in our DFT code, corrected for its size, and set against HSE06's band edges", "program": "VASP 6.6.1 for the supercells' structures, with our DFT code for their energies, our DFT code for the band edges and the permittivity, and pydefect 0.10.1 for the correction", "known_error": "This sort of defect wasn't checked systematically, but donors' levels deeper than 0.1 eV were 0.4 eV from measured ones on average, and anion vacancies' 0.6 eV; formation energies were 0.5 eV off for Schottky and Frenkel pairs, nearly all in halides, and a like calculation of neutral oxygen vacancies was 0.8 eV off. All those tests but the oxygen vacancies' had VASP's energies for the supercells, and not our DFT code's. The cells weren't relaxed again in our DFT code, which would usually change the energies only slightly. A capture's relaxation and emission peak are more sensitive to that."}, "notes": ["Charges from +2 to −4 were calculated, in a supercell of 72 atoms whose images lie 9.5 Å apart. There, at one mean-value k-point, away from Γ, VASP relaxed 30 defect structures with PBEsol, and then, with r²SCAN, the best at each charge that the defect held. A relaxation stops, often at its first step in the second functional, once it is predicted to gain under 4 meV more in the first or 8 meV in the second, and that gain is counted. One that runs out of steps may have up to 50 meV left. The size correction (after Kumagai and Oba) uses a static permittivity of 13 to 21 by axis.", "The remaining notes are on the crystal's structure and ground state.", "In a wide-gap oxide of Ti, V, Nb, Ta, Mo or W, the gap in r²SCAN is typically 0 to 15% below the measured edge of absorption, by our tests."], "caution": "Some of these results are doubtful; see the notes after them.", "structure": {"cell": {"a": 5.115, "b": 5.459, "c": 5.305, "beta": 96.46}, "sites": [["Y", "2e", 0, 0.234, 0.25], ["Ta", "2f", 0.5, 0.6947, 0.25], ["O", "4g", 0.2512, 0.0841, 0.5994], ["O", "4g", 0.2683, 0.4367, 0.9925]], "relaxed_in": "r²SCAN", "starting_structure": "a measured one from the Crystallography Open Database"}, "values": {"host_band_gap_eV": 5.67, "stable_charges": [2, 1, 0, -1, -2, -3], "transition_levels": [{"charges": "+2/+1", "above_valence_band_eV": 4.04, "below_conduction_band_eV": 1.63}, {"charges": "+1/0", "above_valence_band_eV": 4.82, "below_conduction_band_eV": 0.85}, {"charges": "0/-1", "above_valence_band_eV": 4.96, "below_conduction_band_eV": 0.72}, {"charges": "-1/-2", "above_valence_band_eV": 5.11, "below_conduction_band_eV": 0.57}, {"charges": "-2/-3", "above_valence_band_eV": 5.55, "below_conduction_band_eV": 0.12}], "formation_energy_with_fermi_level_at_valence_band_top_eV": {"+2": -6.88, "+1": -2.83, "0": 1.99, "-1": 6.95, "-2": 12.05, "-3": 17.61, "-4": null}, "formation_energy_with_fermi_level_in_mid_gap_eV": -1.2, "growth_for_these_energies": {"favours_the_defect": "most", "chemical_potentials_from_elements_at_0_K_eV": {"Ta": -0.09, "Y": -4.09}, "in_equilibrium_with": ["solid Ta₄O₅ (structure by analogy)", "solid YTa₇O₁₉ from the Materials Project"]}, "opposite_growth": {"chemical_potentials_from_elements_at_0_K_eV": {"Ta": -8.88, "Y": -8.1}, "in_equilibrium_with": ["O₂ gas at 1000 K and 1 bar", "solid Y₃TaO₇ from the Materials Project"], "adds_to_formation_energy_eV": 4.79}, "unpaired_electrons": {"+2": 0, "+1": 1, "0": 2, "-1": 1, "-2": 0, "-3": 1}, "capture_of_a_carrier": {"charge_before": 1, "captures": "hole", "zero_phonon_line_eV": 4.04, "relaxation_energy_eV": 0.81, "mean_phonon_energy_meV": 77, "huang_rhys_factor": 10.5, "classical_barrier_to_nonradiative_capture_eV": 3.22, "emission_peak_if_radiative_eV": 3.23, "emission_width_at_300_K_eV": 0.62}}, "ground_state": {"method": "r²SCAN", "program": "our DFT code", "energy_above_hull_meV_per_atom": 0, "magnetic_order": "none"}, "notes_on_the_results": {"notes": ["Aligned by the mean electrostatic potential, HSE06's valence-band top lies 0.73 eV below r²SCAN's, and its conduction-band bottom 0.38 eV above r²SCAN's, whose gap is 4.56 eV with the supercell's settings. These values leave out spin–orbit coupling, which narrows the ground state's gap by 0.03 eV. Unless it is said below, a deep level stays put while those edges move, so its depth changes by that edge's shift.", "The formation energies and levels are from single points in our DFT code with r²SCAN, at the same k-point, on the structures that VASP relaxed: the perfect cell's and the defect's at charges of +2, +1, 0, −1, −2, −3 and −4. The elements' energies are our DFT code's too, as the chemical potentials are. The structures, the spins, the orbitals that decide which states count and the relaxation that follows a capture are VASP's. So are r²SCAN's own gap and band edges above, and the energy by which the perfect crystal traps a carrier, which therefore compares only roughly with the energies here.", "At a charge of +2, it has 8 O at 2.03 to 2.44 Å, where Y had 8 O at 2.29 to 2.52 Å. At a charge of +1, with one unpaired electron and 84% of the atoms' spin on one Ta, it has 8 O at 2.10 to 2.45 Å, where Y had 8 O at 2.29 to 2.52 Å. At a charge of 0, with two unpaired electrons and 70% of the atoms' spin on one Ta, it has 7 O at 2.11 to 2.42 Å, where Y had 8 O at 2.29 to 2.52 Å (of which 1 O is now 3.12 Å away). At a charge of −1, with one unpaired electron and 77% of the atoms' spin on one Ta, it has 6 O at 1.99 to 2.24 Å, where Y had 8 O at 2.29 to 2.52 Å (of which 2 O are now 3.12 to 3.63 Å away), and lies 0.3 Å off the site, and one O atom has moved 1.1 Å away from the defect's site. At a charge of −2, it has 6 O at 1.96 to 2.37 Å, where Y had 8 O at 2.29 to 2.52 Å (of which 2 O are now 3.09 to 3.62 Å away), and lies 0.3 Å off the site, and one O atom has moved 1.3 Å away from the defect's site.", "At a charge of −4 it or the atoms near it can rearrange, but the best such structure that was found didn't come out stable: it has 6 O at 1.99 to 2.36 Å, where Y had 8 O at 2.29 to 2.52 Å (of which 2 O are now 3.15 to 3.52 Å away), and lies 0.3 Å off the site, and one O atom has moved 1.1 Å away from the defect's site.", "At a charge of +1 the defect can capture a hole from the valence-band top, which frees 4.04 eV. The atoms then move, by 1.5 amu^½ Å in mass-weighted distance, and give 0.81 eV to phonons, so the emission peaks at 3.23 eV. Of that relaxation, 0.35 eV is the correction for the cell's size, mostly for the ions' polarisation beyond it. The motion and its forces are only those within the cell. By the forces that set off that motion, the phonons' mean energy is 77 meV, and so the Huang–Rhys factor is 10. That makes the band 0.59 eV wide at half its height in the cold, and 0.62 eV at 300 K. The two states' parabolas cross 3.2 eV up, which is the classical barrier to capture without light. Any error in HSE06's gap passes into these energies. Stiff modes rule the phonons' mean energy, so the Huang–Rhys factor is a lower bound. The hole is taken from its band's edge, though by this method it first traps itself in this crystal, by 0.50 eV, which would lower the zero-phonon line by as much. In our tests in GaN, this method's emission peaks were 0.15 to 0.9 eV too low.", "Where Ta has a partly filled d or f shell, its levels are less sure, since r²SCAN misplaces such a shell. That near the conduction-band bottom, and at so high a charge, (−2/−3) may not lie in the gap at all, given the error of the correction for the cell's size.", "O₂ is taken as no richer than at 1000 K and 1 bar, and all else is at 0 K. With the Fermi level less than 3.44 eV above the valence-band top its energy is below zero, so it would form until it had pushed the Fermi level back.", "The size correction reaches 1.6 eV, so the energy at a charge of −4 is less sure. The level (−2/−3) lies inside r²SCAN's own conduction band, and would leave the gap if it moved with that edge to HSE06's. By this method, the last electron at a charge of −2 and −3 is bound hardly more deeply, if at all, than one that traps itself in the perfect crystal, which gains 0.49 eV with its self-interaction avoided. So it may belong or pass to the host, and those charges may not be stable. The charges 0 and −1 are stable by 0.08 eV at most, which is within this method's error, so they may not all be stable. Its structure at a charge of −3 isn't described here, and may differ by bonds that are broken or made. Each charge's spin was chosen in PBEsol, at a k-point that splits degenerate levels, so a higher one may be the true one. Places off the site weren't searched at a charge of +2, and so small an ion may lie lower at one. Only the nearest neighbours are listed, so longer bonds may be left out. In such a compound of Ta, HSE06's gap may be too wide as well as too narrow, and the levels' depths err with it. The edges' error also passes into the formation energies of charged states, and of those with a shallow or localised carrier.", "At one or more charges, the potentials at the distant atoms, on which the correction for the supercell's size is aligned, disagree among themselves. So that correction is unusually uncertain there, and the values that it's likeliest to spoil aren't given."]}, "run_times": {"this_property": ["Our DFT code, r²SCAN single point, 9 runs: from 7 s (12 atoms, 72 k-points) to 69 s (72 atoms, 1 k-point, spin-polarised) on 4 vCPUs, summing to 6.2 min.", "Our DFT code, HSE06 single point with band energies (12 atoms, 40 k-points, bands at 4 k-points): 84 s on 16 vCPUs (Intel Xeon).", "Our DFT code, r²SCAN single point with band energies (12 atoms, 126 k-points, bands at 4 k-points): 8 s on 4 vCPUs (AMD EPYC).", "Our DFT code, r²SCAN DFPT Γ-point phonons, permittivity and Born charges with their ground state (12 atoms, 72 k-points, further k-points of its own for the field's response): 16 s on 16 vCPUs (AMD EPYC).", "pydefect, finite-size charge corrections, 31 runs: 2 to 4 s each on 4 vCPUs, summing to 84 s.", "Its runs, timed or not, include those on the perfect crystal, and any on an element, but not those behind its hull of competing phases."]}}